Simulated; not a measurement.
{"title": "Diffusion of Au through hexagonal VN, by N vacancies", "series": ["Au in conducting nitrides, on a non-metal's site", "Guests in hexagonal VN, on the N site"], "method": "Plane-wave PAW DFT in our DFT code, in a neutral periodic cell of the ideal crystal, of fixed size, at 0 K, with no zero-point energy or spin–orbit coupling. The learned potential PET-OMat-S 1.0 proposed starting structures, and gives none of the values. r²SCAN relaxed them with quicker settings: a 2×2×2 k-mesh, a smearing of 0.2 eV, coarser grids, larger cores for a host's late metals, and plane waves that fade out around 390 eV. r²SCAN's energies are single points at those structures, on a 6×6×6 mesh (interpolated from a coarser one) with that cutoff at 510 eV and a search for lower electronic and magnetic states, and are extrapolated from a smearing of 0.1 eV to none. PBEsol, RPBE and optB86b-vdW gave single points on the coarse mesh, with spin only where r²SCAN has moments and with those structures stretched to each one's own lattice, and take r²SCAN's correction for the mesh.", "search": "The potential found 8 forms and tried 41 paths between them. r²SCAN then made 8 relaxations, screened the saddles that could matter by single points, and made 5 climbing-image elastic bands, from bent starts. No saddle's vibrations were calculated. The search allows one vacancy, within 4.8 Å of the guest, and at most one host atom on a wrong site, so it leaves out clusters of vacancies. This is diffusion through the perfect lattice, while in a real film grain boundaries are often much faster.", "definitions": "The migration barrier is the highest saddle of the lowest path found on which the guest can travel without end, over the defect's lowest form. The pair has to travel as a whole, so the vacancy must also get round the guest, or leave it and come back. A binding energy is positive where the two attract. The activation energies are the highest saddle over the lone guest on its site, with and without the cost of making the vacancy, and hold at low temperature while few guests are paired. But where a vacancy costs less than the binding energy, most guests on these sites are paired in equilibrium, so the one with equilibrium vacancies counts from the pair, and equals the migration barrier. Clusters aren't allowed for. A guest that prefers another sort of site has to pay that difference too. A removed host atom goes to a reservoir at either of two limits. Each is where the host meets that pure element (body-centred cubic V; N₂ gas) or, if that comes first, where the other element's vacancies cost nothing. Each method has its own limits, which are named as in r²SCAN. These are outer bounds, which ignore antisites, the host's other compounds and any that the guest would form. A relaxation volume is by how much the defect would swell the crystal at a fixed shape (which the bulk modulus also assumes), and directions are on the conventional cell's three axes.", "known_errors": "Against measurements, the main method's activation energies with equilibrium vacancies, taken at a pure element's chemical potential or midway between the two and not at these records' narrower limits, were 51% off on average (2.25 eV, and at worst 101% too high, for Mo in MoSi₂) for 10 cases in TiC, ZrC, NbC, NiAl, MoSi₂, TiSi₂, CoSi₂ and TiN, and 9 were too high. That misses our mark for the values. The other functionals erred alike. The cell's size and the search's limits explain a part. The rest, which wasn't tested, is probably that real samples are off stoichiometry, and diffuse by clusters of defects or along boundaries. So diffusion in a real film may be many decades faster. The barrier wasn't checked apart from the other terms. In tests, a final mesh 1.6 times as dense moved 9 barriers by 0.01 eV on average (0.4% of their size, and 0.03 eV at most), and 21 vacancies' formation energies by 0.03 eV on average (1.4% of their size, and 0.13 eV at most). Cells of twice the size moved 14 barriers by 0.09 eV on average (3.0% of their size, and 0.39 eV at most), and 12 vacancies' formation energies by 0.07 eV on average (2.3% of their size, and 0.29 eV at most). VASP in our DFT code's place moved 7 barriers by 0.01 eV on average (0.3% of their size, and 0.02 eV at most), and 4 vacancies' formation energies by 0.01 eV on average (0.3% of their size, and 0.02 eV at most). The search can miss a lower path or form. Of 53 routes that a test searched again, twice as hard and with other potentials, 4 ended with a saddle or a resting form over 0.1 eV lower, and 2 with one that much higher, by up to 23% of the barrier. Binding energies are less sure in proportion. The denser mesh moved 7 of them by 0.03 eV on average (9% of their size, and 0.06 eV at most), and the larger cells moved 10 by 0.04 eV (10%, and 0.14 eV at most).", "doubts": ["Some of these results are doubtful; see the notes after them."], "host": {"name": "hexagonal VN", "structure": "WC type", "space_group": "P-6m2 (187)", "r²SCAN lattice constants, Å": [2.728, 2.728, 2.633], "r²SCAN bulk modulus, GPa": 359, "supercell": "128 sites, at least 10.53 Å from their images", "formation energy, eV per atom": {"r²SCAN": -1.35, "PBEsol": -1.38, "RPBE": -0.97, "optB86b-vdW": -1.37}, "r²SCAN mean Bader charges, e": {"V": 1.49, "N": -1.49}, "r²SCAN chemical potentials, in eV from the pure elements'": {"V-rich": {"V": 0.0, "N": -2.71}, "N-rich": {"V": -2.71, "N": 0.0}}}, "values": {"migration barrier, eV": {"r²SCAN": 3.79, "PBEsol": 3.67, "RPBE": 3.41, "optB86b-vdW": 3.62}, "vacancy's formation energy, eV": {"against pure N": {"r²SCAN": 3.87, "PBEsol": 3.91, "RPBE": 2.97, "optB86b-vdW": 3.9}, "V-rich": {"r²SCAN": 1.16, "PBEsol": 1.15, "RPBE": 1.02, "optB86b-vdW": 1.16}, "N-rich": {"r²SCAN": 3.87, "PBEsol": 3.91, "RPBE": 2.97, "optB86b-vdW": 3.9}}, "activation energy with equilibrium vacancies, eV": {"V-rich": {"r²SCAN": 3.79, "PBEsol": 3.68, "RPBE": 3.41, "optB86b-vdW": 3.62}, "N-rich": {"r²SCAN": 6.4, "PBEsol": 6.44, "RPBE": 5.22, "optB86b-vdW": 6.35}}, "binding energy of the lowest pair, eV": {"r²SCAN": 1.26, "PBEsol": 1.13, "RPBE": 1.16, "optB86b-vdW": 1.16}, "activation energy at a fixed concentration of vacancies, eV": {"r²SCAN": 2.53, "PBEsol": 2.53, "RPBE": 2.26, "optB86b-vdW": 2.46}, "r²SCAN binding energy of a pair 4.72 Å apart, partly with the quicker settings, eV": 0.08, "the path's highest hop that moves the guest": {"in which": "the guest moves 2.42 Å", "its top over the lowest pair, eV": {"r²SCAN": 1.65, "PBEsol": 1.65, "RPBE": 1.55, "optB86b-vdW": 1.65}}, "directions": "That barrier is for travel within the (0 0 1) plane or any equivalent. A vacancy that goes further than 4.8 Å from the guest wasn't tried, and might open more directions at that barrier.", "migration barrier in all three dimensions (an upper bound), eV": {"r²SCAN": 3.83, "PBEsol": 3.73, "RPBE": 3.41, "optB86b-vdW": 3.68}, "agreement": "r²SCAN, PBEsol, RPBE and optB86b-vdW put the migration barrier from 3.41 to 3.79 eV, a spread of 10% of r²SCAN's value."}, "rates": {"about": "Each is log₁₀ of a rate in s⁻¹, as ν exp(−E/kT) with that functional's energy. ν is 11 THz, the frequency in a sine-shaped well of the limiting hop's r²SCAN height, length and mass. That leaves out the entropy and the number of equivalent hops, which can add two or more decades, and an error of 0.1 eV is 0.75 decades at 400 °C.", "one pair's passages over the highest saddle": {"100 °C": {"r²SCAN": -38.1, "PBEsol": -36.5, "RPBE": -33.1, "optB86b-vdW": -35.8}, "400 °C": {"r²SCAN": -15.3, "PBEsol": -14.4, "RPBE": -12.5, "optB86b-vdW": -14.1}, "800 °C": {"r²SCAN": -4.7, "PBEsol": -4.2, "RPBE": -3.0, "optB86b-vdW": -4.0}}}, "the lowest form, in r²SCAN": {"form": "The guest is on a site of N, 0.62 Å from its centre. Empty site: N (2.0 Å from the guest).", "guest's nearest atoms' distances, Å": {"V": [2.24, 2.24, 2.24, 2.56, 2.56, 2.56], "N": [2.87, 2.87, 2.87, 2.88, 2.88, 2.88]}, "guest's Bader charge, e": -1.03, "guest's Bader volume, Å³": 18.9, "guest's moment, μB": 0.0, "relaxation volume, Å³": 18.5, "atoms around the guest (x y z from it, Å)": "V 0.00 -2.10 0.77; V 1.82 1.05 0.77; V -1.82 1.05 0.77; V 0.00 -1.65 -1.96; V -1.43 0.82 -1.96; V 1.43 0.82 -1.96; N -1.39 -2.43 -0.66; N 1.39 -2.43 -0.66; N -2.80 0.01 -0.66; N 2.80 0.01 -0.66; N 1.41 2.42 -0.66; N -1.41 2.42 -0.66; N 0.00 0.00 -3.22; V -2.74 -1.58 0.69; V 2.74 -1.58 0.69; V 0.00 3.16 0.69; N 1.40 -2.38 2.07; N 2.76 -0.02 2.07; N -2.76 -0.02 2.07; N -1.36 2.40 2.07; N -1.40 -2.38 2.07; N 1.36 2.40 2.07"}, "the highest saddle, in r²SCAN": {"on a hop in which": "an atom of N moves 2.86 Å", "that atom's nearest atoms' distances, Å": {"V": [1.88, 1.95, 2.02, 2.1], "Au": [2.2]}, "guest's nearest atoms' distances, Å": {"N": [2.2, 2.24, 2.69, 2.74, 2.8], "V": [2.2, 2.32, 2.35, 2.42, 2.53, 2.57]}, "guest's Bader charge, e": -0.53, "guest's Bader volume, Å³": 15.5, "guest's moment, μB": 0.01, "relaxation volume, Å³": 19.9, "atoms around the guest (x y z from it, Å)": "N 1.97 -0.83 0.52; V -1.74 0.94 -0.98; N 0.19 -0.17 -2.23; V 0.31 -2.17 -0.76; V 2.10 0.76 -0.73; V -1.33 0.72 1.89; V 1.53 0.71 1.88; V 0.10 -1.75 1.88; N -1.28 2.30 0.56; N -2.68 -0.12 0.55; N 1.58 2.25 0.56; N -1.20 -2.55 0.55; V 0.18 3.01 -0.79; N 0.14 -0.13 3.14; V -2.56 -1.74 -0.79; N -1.18 2.29 -2.19; N -2.62 -0.21 -2.20; N 1.58 2.22 -2.11"}, "path": {"about": "Energies here are r²SCAN's with the quicker settings, over form A, which is the lowest with the final ones. These hops can be repeated without end, and each round advances the guest by 2.36 Å along [2 1 0] on average.", "forms": {"A": {"energy, eV": 0.0, "form": "The guest is on a site of N, 0.62 Å from its centre. Empty site: N (2.0 Å from the guest)."}, "B": {"energy, eV": 0.79, "form": "The guest is on a site of N, 0.15 Å from its centre. Empty site: N (2.6 Å from the guest)."}}, "hops": [{"from": "B", "to": "B", "in which": "an atom of N moves 2.86 Å", "top, eV": 3.77}, {"from": "B", "to": "B", "in which": "an atom of N moves 2.67 Å", "top, eV": 3.49}, {"from": "B", "to": "B", "in which": "the guest moves 2.42 Å", "top, eV": 1.63}]}, "notes_on_the_results": {"doubts": ["A host atom's hop limits the path, and atoms can take wrong sites well under its top. Cycles with two host atoms on wrong sites weren't tried, so the barrier is an upper bound."]}, "run_times": ["r²SCAN relaxation of the perfect supercell, in our DFT code (128 atoms): 50 s on 16 vCPUs (AMD EPYC).", "r²SCAN single points at the full cutoff, on the fine mesh with a search for lower electronic states, and on the coarse mesh, in our DFT code, 2 runs (127 to 128 atoms): 336 to 379 s each on 32 vCPUs (AMD EPYC).", "single points in PBEsol, RPBE, optB86b-vdW, in our DFT code, 2 runs (127 to 128 atoms): 97 to 106 s each on 8 vCPUs (AMD EPYC).", "relaxations of a reference crystal or molecule in each functional, in our DFT code, 8 runs (1 to 2 atoms): 8 to 26 s each on 8 vCPUs (AMD EPYC, Intel Xeon).", "a search for forms and paths with the learned potential PET-OMat-S 1.0, which only proposes structures (127 atoms): 811 s on 8 vCPUs (AMD EPYC).", "a stretch of the search for the lowest path, which is many r²SCAN relaxations and elastic bands, in our DFT code (127 atoms): 164 s on one H100.", "r²SCAN single points at the full cutoff, on the fine mesh with a search for lower electronic states, and on the coarse mesh, in our DFT code, 6 runs (127 to 128 atoms): 39 to 142 s each on one H100.", "single points in PBEsol, RPBE, optB86b-vdW, in our DFT code, 2 runs (127 to 128 atoms): 19 to 80 s each on one H100.", "a search for single sites' forms with the learned potential PET-OMat-S 1.0, which only proposes structures, 2 runs (127 to 128 atoms): 82 to 530 s each on 4 vCPUs (AMD EPYC).", "r²SCAN relaxations of one site, in our DFT code, 2 runs (127 to 128 atoms): 49 to 92 s each on 8 vCPUs (AMD EPYC, AMD EPYC 9755)."]}